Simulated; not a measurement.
{"formula": "InGaSe2", "space_group": "I4/mcm", "property": "Seebeck coefficient against doping and temperature", "of": {"carriers": "holes"}, "method": {"name": "Boltzmann equation at a constant relaxation time, on HSE06's bands with spin–orbit coupling, as our own script fitted them to its levels and r²SCAN's", "program": "The DFT code and BoltzTraP2 26.3.1", "known_error": "In our tests on five undoped semimetals at 300 K, it had the wrong sign in two, and missed the measured coefficients by 8 to 79 μV/K, while it gave another, Fe₂VAl, a false gap of about 1 eV. In later tests with the DFT code on ScAs and WSi₂, whose bands overlap by over 1 eV, it had the right signs, and missed their small coefficients by up to 7 μV/K. In our tests on 16 doped crystals with gaps under 1 eV in r²SCAN, it missed 66 measured coefficients by 20 μV/K in the median, and nine in ten by under 70."}, "notes": ["BoltzTraP2 interpolated the bands from 141 k-points that symmetry leaves distinct, and misses further points near the edges by about 1 meV.", "Each mass is that of one parabolic band with as many holes and the same conductivity or Seebeck coefficient. Those are of the holes alone, and count the undoped crystal's own among them.", "The values without an axis are for grains of all orientations side by side.", "While one sign of carrier conducts, the coefficient depends on how the relaxation time changes with energy, and not on its length. The second set of values has scattering in proportion to the density of states, which in doped crystals missed measurements by more, nearly always falling short, and sometimes had the wrong sign.", "The highest power factor is sought among the dopings of 10¹⁷ to 10²¹ per cm³ that give the coefficient the carriers' own sign, and leave the Fermi level within 0.5 eV of the gap.", "Doping only moves the Fermi level in the static crystal's bands, which is crude at 10²¹ per cm³. Phonon drag and polarons are left out, and whether the crystal can be so doped or so heated isn't calculated.", "The remaining notes are on the crystal's structure and ground state.", "A real form can lie above another if it is made at high pressure or temperature. DFT can also misrank two forms, as r²SCAN puts rutile above anatase, and hcp Co above bcc."], "caution": "Some of these results are doubtful; see the notes after them.", "values": {"net_doping_per_cm3": [1e+18, 1e+19, 1e+20, 1e+21], "seebeck_coefficient_microvolt_per_K": {"300 K": [116, 255, 105, 19], "600 K": [29, 115, 160, 38], "900 K": [8, 43, 166, 57]}, "seebeck_coefficient_with_scattering_by_density_of_states_microvolt_per_K": {"300 K": [-108, 157, 82, 6], "600 K": [-103, -59, 112, 14], "900 K": [-90, -77, 67, 24]}, "seebeck_coefficient_by_axis_microvolt_per_K": {"a": {"300 K": [213, 264, 105, 17], "600 K": [136, 196, 162, 35], "900 K": [116, 143, 183, 52]}, "c": {"300 K": [-244, 119, 109, 35], "600 K": [-216, -195, 127, 70], "900 K": [-206, -202, -5, 101]}}, "conductivity_over_relaxation_time_1e18_per_ohm_m_s": {"300 K": [0.27, 0.8, 7.1, 49], "600 K": [1.6, 1.7, 6.8, 49], "900 K": [3.7, 3.7, 7.1, 48]}, "conductivity_over_relaxation_time_by_axis_1e18_per_ohm_m_s": {"a": {"300 K": [0.32, 1.1, 10, 67], "600 K": [1.7, 2.0, 9.6, 66], "900 K": [3.7, 4.0, 9.7, 64]}, "c": {"300 K": [0.17, 0.15, 1.0, 14], "600 K": [1.5, 1.1, 1.2, 14], "900 K": [3.7, 3.3, 2.0, 15]}}, "undoped_seebeck_coefficient_microvolt_per_K": {"300 K": 30, "600 K": 19, "900 K": 4}, "undoped_seebeck_coefficient_with_scattering_by_density_of_states_microvolt_per_K": {"300 K": -154, "600 K": -106, "900 K": -91}, "undoped_seebeck_coefficient_by_axis_microvolt_per_K": {"a": {"300 K": 142, "600 K": 127, "900 K": 113}, "c": {"300 K": -264, "600 K": -217, "900 K": -207}}, "undoped_conductivity_over_relaxation_time_1e18_per_ohm_m_s": {"300 K": 0.26, "600 K": 1.6, "900 K": 3.7}, "undoped_conductivity_over_relaxation_time_by_axis_1e18_per_ohm_m_s": {"a": {"300 K": 0.28, "600 K": 1.6, "900 K": 3.7}, "c": {"300 K": 0.22, "600 K": 1.5, "900 K": 3.8}}, "undoped_carriers_of_each_sign_per_cm3": {"300 K": 1.5e+18, "600 K": 1e+19, "900 K": 2.5e+19}, "fermi_level_below_the_valence_band_top_eV": {"300 K": [-0.06, -0.01, 0.08, 0.42], "600 K": [-0.08, -0.06, 0.06, 0.42], "900 K": [-0.1, -0.09, 0.03, 0.41]}, "conductivity_mass_in_electron_masses": {"300 K": [0.37, 0.37, 0.4, 0.57], "600 K": [0.4, 0.4, 0.42, 0.58], "900 K": [0.43, 0.44, 0.45, 0.59]}, "seebeck_mass_in_electron_masses": {"300 K": [0.84, 0.84, 0.82, 0.63], "600 K": [0.8, 0.79, 0.77, 0.64], "900 K": [0.75, 0.75, 0.74, 0.65]}, "highest_power_factor_over_relaxation_time_1e10_W_per_m_K2_s": {"300 K": 8.5, "600 K": 18, "900 K": 26}, "doping_at_that_power_factor_per_cm3": {"300 K": 5e+19, "600 K": 1e+20, "900 K": 3e+20}, "seebeck_coefficient_at_that_power_factor_microvolt_per_K": {"300 K": 146, "600 K": 143, "900 K": 131}, "gap_of_these_bands_eV": 0.1}, "structure": {"cell": {"a": 8.016, "c": 6.296}, "sites": [["In", "4a", 0, 0, 0.25], ["Ga", "4b", 0, 0.5, 0.25], ["Se", "8h", 0.1632, 0.6632, 0]], "relaxed_in": "r²SCAN+rVV10", "starting_structure": "a calculated one from the Materials Project"}, "ground_state": {"method": "r²SCAN+rVV10", "program": "dft", "energy_above_hull_meV_per_atom": 86, "magnetic_order": "none"}, "notes_on_the_results": {"notes": ["The bands are r²SCAN's, corrected by a fit to HSE06's own levels at 48 k-points. Near the edges the fit misses a point that is left out of it by about 15 meV, on average.", "The bands have a gap of 0.10 eV, against an overlap of 0.06 eV in r²SCAN with spin–orbit coupling. A narrow gap or an overlap can change much with the method, and these results with it.", "Within 0.3 eV of their top, the valence bands have maxima at a point near k = (0, 0, 0.64) (2 valleys). Here k is in the reciprocal axes of the conventional cell. Valleys with a barrier of under 15 meV between them count as one.", "If the real crystal has a gap, even HSE06 may leave it too narrow or closed, since the structure was relaxed without one, which can move the bonds that set it.", "The undoped crystal's own electrons and holes change the coefficient by 10 μV/K or more up to 10¹⁹ per cm³ at 300 K, up to 10¹⁹ at 600 K and up to 10²⁰ at 900 K, and the second set's often at heavier doping and lower temperature too. Those values hang on the gap, and on giving electrons and holes the same relaxation time.", "The undoped values hang on the gap, and the coefficient above all on the assumption that electrons and holes have the same relaxation time. At 300, 600 and 900 K the two sets disagree even in its sign, so the bands alone don't settle it.", "The remaining notes are on the crystal's structure and ground state.", "Another structure of this formula, one from the Materials Project in space group I4/mcm too but with its atoms arranged differently, lies 47 meV per atom below the crystal.", "The ground state's bands, in r²SCAN+rVV10, touch or overlap only slightly, and that functional can close a real gap."]}, "run_times": {"this_property": ["r²SCAN single point, 3 runs (8 atoms): from 6 s (45 k-points) to 16 s (8×8×8 k-mesh) on 4 vCPUs (AMD EPYC), summing to 32 s.", "r²SCAN single point with band energies, 2 runs (8 atoms, 256 k-points): 11 s (bands at 146 k-points) and 13 s (bands at 350 k-points) on 16 vCPUs (AMD EPYC).", "r²SCAN single point with band energies, 2 runs (8 atoms, 256 k-points): 12 s (bands at 18 k-points) and 13 s (bands at 13 k-points) on 4 vCPUs (AMD EPYC).", "r²SCAN+SOC single point with band energies, 4 runs (8 atoms, 256 k-points): from 16 s (bands at 6 k-points) to 36 s (bands at 91 k-points) on 16 vCPUs (AMD EPYC), summing to 93 s.", "Gaussian-process model of a hybrid's correction to the bands, 4 runs: 1 s each on 4 vCPUs (AMD EPYC), summing to 4 s.", "HSE06+SOC single point with band energies, 3 runs (8 atoms, 3×3×3 k-mesh, light settings): from 1.7 min (bands at 12 k-points) to 2.1 min (bands at 18 k-points) on 16 vCPUs (AMD EPYC), summing to 5.6 min.", "BoltzTraP2, band interpolation and Boltzmann transport (8 atoms, 3 bands, 141 irreducible k-points): 3 s on 4 vCPUs (AMD EPYC).", "BoltzTraP2, band interpolation and search for valleys (8 atoms, 3 bands, 141 irreducible k-points): 2 s on 4 vCPUs (AMD EPYC).", "Together these used 2.1 vCPU-hours."]}}